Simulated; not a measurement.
{"formula": "CaPb2(BO3)2", "space_group": "C2/m", "property": "effective masses", "method": {"name": "r²SCAN without spin–orbit coupling or phonons, as the bare bands' conductivity masses, averaged over each edge's carriers at 300 K", "program": "The DFT code and BoltzTraP2 26.3.1", "known_error": "Without spin–orbit coupling, masses in compounds of Tl, Pb, Bi, Po or At can be far off, and in our tests on two lead chalcogenides were about four times the measured ones or more."}, "notes": ["A carrier's mass is the harmonic mean over directions.", "The distance to the next band is the least at one k-point, among the states within 0.1 eV of the edge.", "Spin–orbit coupling on its heavy atoms can change the masses markedly.", "Coordinates of k are in the reciprocal axes of the conventional cell.", "The remaining notes are on the crystal's structure and ground state.", "The gap in r²SCAN is typically 20 to 30% too narrow, by our tests.", "With spin–orbit coupling a gap in r²SCAN is usually too narrow, so it needn't be nearer the real one than the gap without."], "structure": {"cell": {"a": 9.467, "b": 5.386, "c": 6.829, "beta": 123.72}, "sites": [["Ca", "2a", 0, 0, 0], ["Pb", "4i", 0.2076, 0, 0.6611], ["B", "4i", 0.4575, 0, 0.2573], ["O", "4i", 0.2942, 0, 0.1921], ["O", "8j", 0.0478, 0.2815, 0.2876]], "relaxed_in": "r²SCAN", "starting_structure": "a calculated one from the Alexandria database"}, "values": {"electron_mass_mₑ": 0.49, "electron_masses_by_direction_mₑ": {"at 6° from the normal to the bc plane": 0.33, "at 6° from c": 0.62, "along b": 0.68}, "electron_density_of_states_mass_mₑ": 0.51, "effective_density_of_conduction_states_at_300_K_per_cm3": 9.1e+18, "conduction_bottom_at": "zone-boundary point k = (1, 0, 0)", "distance_to_the_next_conduction_band_eV": 1.5, "hole_mass_mₑ": 1.6, "hole_masses_by_direction_mₑ": {"along b": 0.65, "at 2° from a": 4.2, "at 2° from the normal to the ab plane": 11}, "hole_density_of_states_mass_mₑ": 7.2, "effective_density_of_valence_states_at_300_K_per_cm3": 4.9e+20, "valence_top_at": "near k = (0.18, 0.56, −0.35)", "distance_to_the_next_valence_band_eV": 0.09}, "ground_state": {"method": "r²SCAN", "program": "dft", "energy_above_hull_meV_per_atom": 34, "magnetic_order": "none"}, "run_times": {"this_property": ["r²SCAN single point with band energies, 2 runs (11 atoms, 72 k-points): 9 s (bands at 1 k-point) and 17 s (bands at 114 k-points) on 4 vCPUs (Intel Xeon).", "r²SCAN single point with band energies, 4 runs (11 atoms, 72 k-points): from 10 s (bands at 261 k-points) to 21 s (bands at 288 k-points) on 16 vCPUs, summing to 55 s.", "BoltzTraP2, band interpolation and Boltzmann transport (11 atoms, 3 bands, 623 irreducible k-points): 8 s on 4 vCPUs (AMD EPYC).", "Together these used 17 vCPU-minutes."]}}